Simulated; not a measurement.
{"formula": "Ca4GdO(BO3)3", "space_group": "Cm", "property": "relaxed structure and ground state", "method": {"name": "r²SCAN+rVV10", "program": "dft", "in_general": "The crystal is relaxed with density functional theory in a plane-wave PAW code, using r²SCAN+rVV10, with spin. That is r²SCAN, a meta-GGA functional, with the nonlocal rVV10 term for dispersion forces. DFT starts from a learned potential's guess (PET-MAD or PET-OMat) where that lies near the starting structure, and from the starting structure too where the guess goes far. A few collinear magnetic orders are tried wherever a moment survives, and the relaxation keeps the starting symmetry unless such an order lowers it. All this is at 0 K, for perfectly ordered crystals, without zero-point energy, spin–orbit coupling or a Hubbard U."}, "values": {"volume_Å3_per_atom": 12.37, "density_g_per_cm3": 3.8, "formation_energy_eV_per_atom": -3.261, "cohesive_energy_eV_per_atom": 6.62, "band_gap_eV": 4.99, "least_direct_gap_eV": 4.99, "magnetic_order": "antiferromagnetic", "net_spin_moment_μB_per_formula_unit": 0.0, "largest_atomic_spin_moment_μB": 6.84}, "structure": {"cell": {"a": 8.05, "b": 15.942, "c": 3.539, "beta": 101.26}, "sites": [["Ca", "4b", 0, 0.1125, 0], ["Ca", "4b", 0.123, 0.3169, 0.328], ["Gd", "2a", 0.3591, 0, 0.6711], ["B", "2a", 0.7339, 0, 0.3727], ["B", "4b", 0.3105, 0.194, 0.756], ["O", "2a", 0.1847, 0, 0.0909], ["O", "2a", 0.5594, 0, 0.2737], ["O", "4b", 0.1527, 0.1715, 0.558], ["O", "4b", 0.3202, 0.4251, 0.4219], ["O", "4b", 0.3296, 0.2685, 0.9546], ["O", "4b", 0.4488, 0.1425, 0.7511]], "relaxed_in": "r²SCAN+rVV10", "starting_structure": "a measured one from the Crystallography Open Database", "before_relaxation": {"space_group": "Cm", "cell": {"a": 8.078, "b": 15.981, "c": 3.552, "beta": 101.26}, "sites": [["Ca", "4b", 0, 0.1127, 0], ["Ca", "4b", 0.1203, 0.3184, 0.3258], ["Gd", "2a", 0.3585, 0, 0.6737], ["B", "2a", 0.7347, 0, 0.3748], ["B", "4b", 0.3076, 0.1944, 0.7556], ["O", "2a", 0.1844, 0, 0.0949], ["O", "2a", 0.5609, 0, 0.2824], ["O", "4b", 0.151, 0.1724, 0.5591], ["O", "4b", 0.3196, 0.4254, 0.4227], ["O", "4b", 0.3275, 0.2684, 0.951], ["O", "4b", 0.4447, 0.143, 0.7518]]}}, "measured": ["Measured at an unlisted temperature: a = 8.078 Å, b = 15.981 Å, c = 3.552 Å and β = 101.26° (Mougel et al., Journal of Materials Chemistry, 1998; COD 7209446). The relaxed volume is 0.9% smaller. In the measured cell, the relaxed fractional coordinates put every atom within 0.04 Å of its measured place."], "notes_on_the_results": {"notes": ["Relaxed Ca₄GdO(BO₃)₃: space group Cm, 18 atoms in the primitive cell, 12.37 Å³ per atom, 3.80 g/cm³", "Neighbours: Ca1 has 6 O at 2.31 to 2.36 Å [CaO₆ octahedron, angles 80 to 101°]. Ca2 has 7 O at 2.32 to 2.82 Å [1 more O at 2.96 Å]. Gd has 6 O at 2.23 to 2.41 Å [GdO₆ octahedron, angles 76 to 104°; 2 more O at 3.18 Å]. B1 and B2 have 3 O at 1.37 to 1.39 Å. O1 has 2 Gd at 2.23 and 2.25 Å and 2 Ca at 2.31 Å. O2 has 1 B at 1.38 Å and 2 Gd at 2.34 and 2.41 Å. O3 and O4 have 1 B at 1.37 to 1.38 Å and 3 Ca at 2.31 to 2.45 Å. O5 has 1 B at 1.37 Å and 4 Ca at 2.33 to 2.82 Å. O6 has 1 B at 1.39 Å, 2 Ca at 2.33 Å and 1 Gd at 2.38 Å. The shortest Ca–B distance is 2.74 Å, Ca–Ca 3.53 Å, Gd–Gd 3.54 Å and Ca–Gd 3.77 Å.", "Formation energy: −3.261 eV per atom, from fcc Ca (space group Fm-3m), ferromagnetic hcp Gd (space group P6_3/mmc), α-rhombohedral B (space group R-3m) and O₂ molecules.", "Magnetism: antiferromagnetic, with no net moment. Spins are opposed in all of the Gd–Gd pairs at 3.54 Å. The spins form alternating (1 1 −1) layers, 3.4 Å apart. The moments within atomic spheres, whose radii are about 0.4 of each atom's shortest bond and so grow with it, are Gd ±6.84 μB.", "This is the lowest state found from seven collinear starts. On the structure relaxed from parallel spins, rougher runs with fewer k-points give the states these energies in meV per Gd, by the share of Gd–Gd pairs that are opposed: all at 3.54 Å, none at 8.05 Å and all at 8.93 Å, −2.1; this order (all at 3.54 Å, all at 8.05 Å and half at 8.93 Å), −2.1; all at 3.54 Å, none at 8.05 Å and none at 8.93 Å, −2.1; half at 3.54 Å, all at 8.05 Å and half at 8.93 Å, −1.0; parallel, 0. With the full k-points, and relaxed only where that promised a gain, this state lies 2.1 meV per Gd below parallel spins. Relaxing this order promised next to no gain, so its structure is the one to which the parallel start relaxed. The list leaves out further states, from 0.0 up.", "Band gap (r²SCAN+rVV10): 4.99 eV, direct. That is in the zone of the magnetic cell, which is twice as large as the crystal's primitive cell and folds its bands."]}, "run_times": {"this_calculation": ["r²SCAN+rVV10 single point, 11 runs (spin-polarised): from 11 s (36 atoms, 16 k-points, light settings) to 2.0 min (36 atoms, 96 k-points) on 16 vCPUs, summing to 8.1 min.", "r²SCAN+rVV10 single point, 2 runs (18 atoms, spin-polarised, light settings): 34 s (32 k-points) and 37 s (36 k-points) on 4 vCPUs (AMD EPYC).", "r²SCAN+rVV10 relaxation (18 atoms, 48 k-points, spin-polarised, 8 steps): 2.1 min on 16 vCPUs (AMD EPYC).", "r²SCAN+rVV10 single point with band energies, 2 runs (36 atoms, 96 k-points, spin-polarised): 2.4 min (bands at 7 k-points) and 3.4 min (bands at 116 k-points) on 16 vCPUs (AMD EPYC).", "Together these used 4.3 vCPU-hours."]}}